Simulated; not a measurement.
{"formula": "BiPoO4", "space_group": "Cc", "property": "electric field gradients and quadrupole couplings", "method": {"name": "r²SCAN", "program": "dft", "known_error": "In our tests on 74 crystals, 83 quadrupole couplings of various elements lay typically 10% from the measured ones, and within 25% four times in five, though small ones can be far off."}, "notes": ["The gradients are for atoms at rest. Vzz is the tensor's principal value of largest size. A coupling is the size of eQVzz/h, for the isotope's tabulated quadrupole moment Q (Stone, IAEA, INDC(NDS)-0833, 2021, and for Bi arXiv:2503.19488). A site's number counts its element's sites in the structure's order. The gradients are calculated with harder PAW data than usual, which can change the gradients at elements other than Bi by about a tenth.", "Spin–orbit coupling is left out, which can move the gradients at and beside Bi and Po. In our tests it moved some heavy elements' by next to nothing, and Bi's in Bi₂Se₃ by over half.", "The remaining notes are on the crystal's structure and ground state.", "Nearly all the compounds of Po from which the hull is built are copies of like elements' compounds, so a missing competing phase is likelier than usual."], "caution": "Some of these results are doubtful; see the notes after them.", "structure": {"cell": {"a": 12.961, "b": 5.666, "c": 10.824, "beta": 116.37}, "sites": [["Bi", "4a", 0, 0.0266, 0], ["Bi", "4a", 0.2303, 0.4551, 0.6078], ["Po", "4a", 0.0007, 0.494, 0.2442], ["Po", "4a", 0.2677, 0.0665, 0.8683], ["O", "4a", 0.0756, 0.2753, 0.4121], ["O", "4a", 0.1113, 0.36, 0.1747], ["O", "4a", 0.1108, 0.2489, 0.8703], ["O", "4a", 0.177, 0.1138, 0.6557], ["O", "4a", 0.3226, 0.3875, 0.8392], ["O", "4a", 0.3896, 0.2508, 0.6143], ["O", "4a", 0.3894, 0.1216, 0.3207], ["O", "4a", 0.424, 0.223, 0.0803]], "relaxed_in": "r²SCAN", "starting_structure": "a guess, made by putting other elements into another crystal's structure, with its cell estimated from like compounds, by learned potentials and a fit to DFT's volumes"}, "values": {"sites": {"Bi1": {"Vzz_1e21_V_per_m2": 16.5, "asymmetry": 0.2, "Vzz_axis": "at 87° to its shortest bond (to O)", "isotope": "209Bi", "quadrupole_coupling_size_MHz": 168, "highest_NQR_line_MHz": 28.0}, "Bi2": {"Vzz_1e21_V_per_m2": -37.2, "asymmetry": 0.53, "Vzz_axis": "at 22° to its shortest bond (to O)", "isotope": "209Bi", "quadrupole_coupling_size_MHz": 380, "highest_NQR_line_MHz": 61.8}, "Po1": {"Vzz_1e21_V_per_m2": -8.32, "asymmetry": 0.78}, "Po2": {"Vzz_1e21_V_per_m2": -76.3, "asymmetry": 0.02}, "O1": {"Vzz_1e21_V_per_m2": 11.1, "asymmetry": 0.69, "isotope": "17O", "quadrupole_coupling_size_MHz": 6.86, "highest_NQR_line_MHz": 1.91}, "O2": {"Vzz_1e21_V_per_m2": 11.6, "asymmetry": 0.45, "isotope": "17O", "quadrupole_coupling_size_MHz": 7.15, "highest_NQR_line_MHz": 2.07}, "O3": {"Vzz_1e21_V_per_m2": 12.0, "asymmetry": 0.42, "isotope": "17O", "quadrupole_coupling_size_MHz": 7.44, "highest_NQR_line_MHz": 2.16}, "O4": {"Vzz_1e21_V_per_m2": -8.37, "asymmetry": 0.71, "isotope": "17O", "quadrupole_coupling_size_MHz": 5.18, "highest_NQR_line_MHz": 1.44}, "O5": {"Vzz_1e21_V_per_m2": 9.55, "asymmetry": 0.72, "isotope": "17O", "quadrupole_coupling_size_MHz": 5.91, "highest_NQR_line_MHz": 1.64}, "O6": {"Vzz_1e21_V_per_m2": 12.4, "asymmetry": 0.32, "isotope": "17O", "quadrupole_coupling_size_MHz": 7.67, "highest_NQR_line_MHz": 2.26}, "O7": {"Vzz_1e21_V_per_m2": 11.2, "asymmetry": 0.7, "isotope": "17O", "quadrupole_coupling_size_MHz": 6.91, "highest_NQR_line_MHz": 1.92}, "O8": {"Vzz_1e21_V_per_m2": 10.6, "asymmetry": 0.81, "isotope": "17O", "quadrupole_coupling_size_MHz": 6.54, "highest_NQR_line_MHz": 1.78}}}, "ground_state": {"method": "r²SCAN", "program": "dft", "energy_above_hull_meV_per_atom": 31, "magnetic_order": "none"}, "notes_on_the_results": {"notes": ["By Löwdin's projections, Bi1's p orbital along the axis of Vzz holds 0.49 electrons, and the two across it 0.52 each on average; Bi2's p orbital along the axis of Vzz holds 0.62 electrons, and the two across it 0.51 each on average. These counts move charge from anions to cations, so they compare only between sites with like neighbours, and to about 0.03 electron. In our tests an imbalance of under 0.2 electron followed the gradient poorly.", "Where the asymmetry is near 1, Vzz's sign and axis say little.", "The remaining notes are on the crystal's structure and ground state.", "Spin–orbit coupling narrows the gap in r²SCAN little, if at all. In our tests on such compounds of Pb, Bi or Po, that gap was typically 20 to 30% narrower than HSE06's, which may itself be too wide."]}, "run_times": {"this_property": ["r²SCAN single point with electric field gradients (24 atoms, 120 k-points, 800 eV cutoff): 63 s on 16 vCPUs (Intel Xeon).", "r²SCAN single point (24 atoms, 120 k-points): 62 s on 16 vCPUs (Intel Xeon).", "Together these used 33 vCPU-minutes."]}}